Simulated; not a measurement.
{"formula": "Rb4Au2AsP", "space_group": "Amm2", "property": "electric field gradients and quadrupole couplings", "method": {"name": "r²SCAN+rVV10", "program": "dft", "known_error": "These runs use's own PAW data, which differ from the ground state's."}, "notes": ["The gradients are for atoms at rest. Vzz is the tensor's principal value of largest size. A coupling is the size of eQVzz/h, for the isotope's tabulated quadrupole moment Q (Stone, IAEA, INDC(NDS)-0833, 2021). A site's number counts its element's sites in the structure's order.", "Spin–orbit coupling is left out, which can move the gradients at and beside Au. In our tests it moved some heavy elements' by next to nothing, and Bi's in Bi₂Se₃ by over half.", "The remaining notes are on the crystal's structure and ground state.", "The gap in r²SCAN+rVV10 is typically 20 to 30% too narrow, by our tests."], "caution": "Some of these results are doubtful; see the notes after them.", "values": {"sites": {"Rb1": {"Vzz_1e21_V_per_m2": -2.97, "asymmetry": 0.89, "isotope": "87Rb", "quadrupole_coupling_size_MHz": 9.58, "highest_NQR_line_MHz": 5.39}, "Rb2": {"Vzz_1e21_V_per_m2": -3.08, "asymmetry": 0.6, "isotope": "87Rb", "quadrupole_coupling_size_MHz": 9.94, "highest_NQR_line_MHz": 5.26}, "Au": {"Vzz_1e21_V_per_m2": -55.3, "asymmetry": 0.04, "Vzz_axis": "along its bonds to As and P", "isotope": "197Au", "quadrupole_coupling_size_MHz": 732, "highest_NQR_line_MHz": 366}, "As": {"Vzz_1e21_V_per_m2": -9.81, "asymmetry": 0.01, "isotope": "75As", "quadrupole_coupling_size_MHz": 73.8, "highest_NQR_line_MHz": 36.9}, "P": {"Vzz_1e21_V_per_m2": -3.88, "asymmetry": 0.27}}}, "structure": {"cell": {"a": 6.332, "b": 10.263, "c": 7.64}, "sites": [["Rb", "4d", 0, 0.1702, 0], ["Rb", "4e", 0.5, 0.1715, 0.2984], ["Au", "4c", 0.2538, 0, 0.6567], ["As", "2a", 0, 0, 0.4044], ["P", "2b", 0.5, 0, 0.8942]], "relaxed_in": "r²SCAN+rVV10", "starting_structure": "a calculated one from the Open Quantum Materials Database"}, "ground_state": {"method": "r²SCAN+rVV10", "program": "dft", "energy_above_hull_meV_per_atom": 0, "magnetic_order": "none"}, "notes_on_the_results": {"notes": ["Among the atoms of Au, Vzz lies along 2 different directions.", "By Löwdin's projections in the DFT code, Au's d orbitals hold 9.73 electrons, and dxy + dx²−y² − (dxz + dyz)/2 − dz² is +0.20, with z along the axis of Vzz. These counts move charge from anions to cations, so they compare only between sites with like neighbours, and to about 0.03 electron. A positive imbalance makes Vzz more positive, but uneven p orbitals, which aren't counted, often outweigh it.", "The gradient at Au is less sure than the known error says. Those of linear gold(I) were 11 to 38% too small, and those of square-planar gold(III) up to 1.9 mm/s off, most of all where the measured one is near zero.", "Where the asymmetry is near 1, Vzz's sign and axis say little."]}, "run_times": {"this_property": ["r²SCAN+rVV10 single point with electric field gradients (8 atoms, 150 k-points): 25 s on 4 vCPUs (Intel Xeon).", "r²SCAN+rVV10 single point (8 atoms, 150 k-points): 44 s on 4 vCPUs (Intel Xeon).", "Together these used 4.6 vCPU-minutes."]}}